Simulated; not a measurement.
{"formula": "PrAlO3", "space_group": "R-3c", "property": "relaxed structure and ground state", "method": {"name": "r²SCAN0", "program": "our DFT code", "in_general": "The crystal is relaxed with density functional theory in our DFT code, a plane-wave PAW code, using r²SCAN0, a hybrid of r²SCAN with a quarter of exact exchange, with spin. DFT starts from a learned potential's guess (PET-MAD or PET-OMat) where that lies near the starting structure, and from the starting structure too where the guess goes far. A few collinear magnetic orders are tried wherever a moment survives, and the relaxation keeps the starting symmetry unless such an order lowers it. All this is at 0 K, for perfectly ordered crystals, without zero-point energy, spin–orbit coupling, a Hubbard U or long-range dispersion forces. Here r²SCAN relaxes each crystal first and searches its magnetic orders. r²SCAN0 then relaxes it again on a coarser k-mesh, and its energy is corrected to the usual mesh by the change that r²SCAN shows between the two. In HSE06, where we tested it, that leaves an error of about 2 meV per atom in an insulator, and up to 20 in a metal. Where both functionals give a crystal no moments and a gap of over 0.15 eV, and r²SCAN shows that the coarser mesh displaces its structure, that is corrected in the same way.", "caveats": ["Holding 4f in the core can leave false steps in formation energy against La and Lu, which keep it in the valence. We haven't measured them in r²SCAN0. A frozen 4f shell overstates the lanthanides' contraction. In our r²SCAN tests against measured cells, insulators' volumes were typically 2% too large with Pr or Nd and 1 to 2% too small with Dy to Tm, against 0.5% too large with Y, La or Lu.", "Our PAW files hold the 4f electrons of Pr in the core, as those of a trivalent ion, so its 4f moments and levels are left out unless a method treats that shell by name."]}, "notes": ["Pr is calculated as trivalent, with its 4f electrons held in the core, so their moment and levels are left out. Its PAW file is pslibrary's, regenerated by Quantum ESPRESSO 7.5's atomic code with an added f projector that was set by agreement with VASP.", "Holding 4f in the core can leave false steps in formation energy against La and Lu, which keep it in the valence. We haven't measured them in r²SCAN0. A frozen 4f shell overstates the lanthanides' contraction. In our r²SCAN tests against measured cells, insulators' volumes were typically 2% too large with Pr or Nd and 1 to 2% too small with Dy to Tm, against 0.5% too large with Y, La or Lu."], "values": {"volume_Å3_per_atom": 10.56, "density_g_per_cm3": 6.79, "formation_energy_eV_per_atom": -3.649, "band_gap_eV": 6.55, "least_direct_gap_eV": 6.61, "magnetic_order_without_4f_moments": "none"}, "structure": {"cell": {"a": 5.321, "c": 12.925}, "sites": [["Pr", "6a", 0, 0, 0.25], ["Al", "6b", 0, 0, 0], ["O", "18e", 0.4605, 0, 0.25]], "relaxed_in": "r²SCAN0", "starting_structure": "a calculated one from the Materials Project", "before_relaxation": {"space_group": "R-3c", "cell": {"a": 5.348, "c": 12.972}, "sites": [["Pr", "6a", 0, 0, 0.25], ["Al", "6b", 0, 0, 0], ["O", "18e", 0.4575, 0, 0.25]]}}, "notes_on_the_results": {"notes": ["Relaxed PrAlO₃: space group R-3c, 10 atoms in the primitive cell, 10.56 Å³ per atom, 6.79 g/cm³", "Neighbours: Pr has 12 O (3 at 2.45, 6 at 2.65 and 3 at 2.87 Å) [PrO₁₂ cuboctahedron]. Al has 6 O at 1.89 Å [AlO₆ octahedron]. O has 2 Al at 1.89 Å (167° apart) and 4 Pr (1 at 2.45, 2 at 2.65 and 1 at 2.87 Å). The shortest Pr–Al distance is 3.23 Å, Pr–Pr 3.75 Å and Al–Al 3.75 Å.", "Formation energy: −3.649 eV per atom, from double hcp Pr (space group P6_3/mmc), fcc Al (space group Fm-3m) and O₂ molecules.", "Magnetism: no moments. Pr's 4f moment is left out, since its 4f electrons are held in the core.", "r²SCAN had relaxed the crystal to 10.75 Å³ per atom.", "Band gap (r²SCAN0): 6.55 eV, indirect, from the zone-boundary point k = (0, 0.5, 1) to Γ. The least direct gap is 6.61 eV, at Γ. On this structure r²SCAN's gap is 4.46 eV, and its least direct gap is 4.50 eV. Here k is in the reciprocal axes of the conventional cell."]}, "run_times": {"this_calculation": ["Our DFT code, r²SCAN single point, 4 runs (10 atoms): from 1 s (3×3×3 k-mesh) to 8 s (108 k-points, spin-polarised) on 4 vCPUs (AMD EPYC), summing to 17 s.", "Our DFT code, r²SCAN relaxation (10 atoms, 108 k-points, 6 steps): 9 s on 4 vCPUs (AMD EPYC).", "Our DFT code, r²SCAN0 relaxation (10 atoms, 3×3×3 k-mesh, 6 steps): 25 s on 16 vCPUs (AMD EPYC).", "Our DFT code, r²SCAN single point with band energies, 2 runs (10 atoms, 108 k-points): 2 s (bands at 9 k-points) and 6 s (bands at 66 k-points) on 4 vCPUs (AMD EPYC).", "Our DFT code, r²SCAN0 single point (10 atoms, 4×4×4 k-mesh): 6 s on 16 vCPUs (AMD EPYC).", "Together these used 11 vCPU-minutes."]}}